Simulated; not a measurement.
{"formula": "Sc3GeC", "space_group": "Pm-3m", "property": "optical response and colour of a metal", "method": {"name": "r²SCAN", "program": "dft", "known_error": "In our tests on 21 metals, its reflectance near 633 nm missed the measured one by 4 percentage points in the median, but by 19 to 28 in copper, TiN and AuAl₂, and in an earlier test by 38 in VN."}, "notes": ["The spectrum is that of independent particles, without local fields or spin–orbit coupling. The free electrons' damping isn't calculated, but taken as 0.1 eV. The transitions between bands are smeared by 0.1 eV, and their lifetimes, which would smooth peaks and dips, are left out.", "A reflectance is a flat surface's at normal incidence, and the colour is that of its mirror reflection in daylight. They and ε are means over polarisations. The film is free-standing and has that mean ε, and the sunlight is AM1.5G. The sphere is far smaller than the wavelength, and a value for a range is a mean over photon energy. The dip is the lowest clear local minimum from 390 to 750 nm, and its place is only rough.", "The lowest plasmon is taken as the first energy at which ε₁ rises through zero with an ε₂ under 2, or under 5 if that zero is sharp. The strongest peak of energy loss can lie far higher."], "values": {"unscreened_plasma_energy_of_free_electrons_eV": 3.11, "lowest_plasmon_eV": 0.64, "interband_onset_eV": 0.79, "width_of_clear_window_above_plasmon_eV": 0.14, "reflectance_percent": {"450 nm": 41, "550 nm": 44, "633 nm": 44, "650 nm": 44}, "permittivity_at_633_nm": {"ε1": 7.6, "ε2": 15}, "dip_in_reflectance": {"wavelength_nm": 410, "reflectance_percent": 39}, "interband_ε2": {"0.5 eV": 0.0, "0.75 eV": 0.65, "1 eV": 5.0, "1.25 eV": 19, "1.5 eV": 22, "2 eV": 15, "3 eV": 12, "5 eV": 9.7}, "colour_CIELAB": {"L*": 72, "a*": 0, "b*": 3, "C*": 3}, "sunlight_absorbed_by_an_opaque_piece_percent": 55, "daylight_through_a_10_nm_film_percent": 29, "absorption_of_a_small_sphere_in_water_um2_per_um3": {"400 to 700 nm": 13, "700 to 1350 nm": 3.8}, "mean_interband_ε2_from_800_to_2500_nm": 9.7}, "structure": {"cell": {"a": 4.433}, "sites": [["Sc", "3c", 0, 0.5, 0.5], ["Ge", "1a", 0, 0, 0], ["C", "1b", 0.5, 0.5, 0.5]], "relaxed_in": "r²SCAN", "starting_structure": "a calculated one, made by putting other elements into a structure from the Materials Project or the Crystallography Open Database and relaxing it with the learned potential PET-OMat"}, "ground_state": {"method": "r²SCAN", "program": "dft", "energy_above_hull_meV_per_atom": 0, "magnetic_order": "none"}, "notes_on_the_results": {"notes": ["With the transitions between bands, the lowest plasmon lies at 0.64 eV, where the mean ε₁ rises through zero and ε₂, with the free electrons' part, is 3.6. With such a loss a zero counts only if its width is under a fifth of its energy, and this one's width is 0.09 eV, which depends on the assumed damping.", "Up to 8 eV, the mean ε₂ of the transitions between bands has local peaks of 23 at 1.5 eV, 18 at 3.6 eV and 5.1 at 6.5 eV. It first reaches 1 at 0.79 eV. It stays under 1 from the plasmon up to 0.79 eV, which is a clear window of 0.14 eV.", "Between 0.5 and 5 eV, a small sphere of it in water absorbs with its most prominent peak at 0.61 eV, where its cross-section for each volume is 15 μm² per μm³ and ε is −3.0 + 4.2i. By 5 eV that cross-section has risen further, to 55. The sphere's plasmon needs ε₁ near −3.5 and a small ε₂."]}, "run_times": {"this_property": ["r²SCAN single point with independent-particle optics (5 atoms, 686 k-points, 42 empty bands): 75 s on 4 vCPUs (AMD EPYC)."]}}